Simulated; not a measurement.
{"formula": "ScZn2Ge2", "space_group": "Cmcm", "property": "orbital make-up of the electronic states", "method": {"name": "r²SCAN, with Löwdin's projections of the states", "program": "our DFT code", "known_error": "In our tests on 61 crystals, our DFT code and VASP agreed within 0.05 eV on a centre and 1 point on a share nine times in ten, but another choice of orbitals often changes a share by 10 to 60% of itself, and typically moves a centre by 0.1 eV, or by 0.3 for an early metal's d and 0.7 for a metal's p."}, "notes": ["Our DFT code projects the states on free atoms' orbitals, made orthogonal by Löwdin's method, and our own script averages over energy, so counts and shares are approximate.", "A shell's centre is the mean energy of the middle 80% of its filled states, over all its element's atoms, and its marks are the means around their 10% and 90% points. Its count includes its share of the bonds, so a formally empty shell has one too.", "In our tests against measurement (in arXiv:1505.05245 and arXiv:2007.11150), r²SCAN put the d states of Zn and Cd 1.6 to 3.2 eV too high.", "Energies are from the Fermi level, and states are counted down to −17 eV. A shell may have gaps between its marks, so its centre is a mean and needn't be a level. Weight in a distant band can pull a mark far out, and the centre too.", "Densities of states are of both spins, and are converged to about 5%, except beside narrow peaks and in dips. Those at the Fermi level are averaged over about 0.1 eV, so beside a steep edge they take in its tail.", "The rest of the states lies in shells that aren't named, such as most elements' outer s, or in no orbital, as between the atoms. Most metals' empty p shells aren't projected on, so their neighbours' counts and shares take in part of that weight.", "The d shell of Sc is wide enough to take in part of the neighbours' states, so its weight in the filled states and at the Fermi level can be too high."], "structure": {"cell": {"a": 3.881, "b": 21.927, "c": 3.882}, "sites": [["Sc", "4c", 0, 0.1508, 0.25], ["Zn", "4c", 0, 0.5431, 0.25], ["Zn", "4c", 0, 0.9588, 0.25], ["Ge", "4c", 0, 0.3769, 0.25], ["Ge", "4c", 0, 0.7496, 0.25]], "relaxed_in": "r²SCAN", "starting_structure": "a calculated one from the Alexandria database"}, "values": {"filled_shells": {"Sc 3d": {"electrons_per_atom": 2.1, "centre_eV": -2.19, "lower_mark_eV": -7.1, "upper_mark_eV": -0.4}, "Zn 3d": {"electrons_per_atom": 10.0, "centre_eV": -8.02, "lower_mark_eV": -8.6, "upper_mark_eV": -7.5}, "Ge 4s": {"electrons_per_atom": 1.5, "centre_eV": -8.49, "lower_mark_eV": -11.1, "upper_mark_eV": -3.6}, "Ge 4p": {"electrons_per_atom": 3.0, "centre_eV": -3.19, "lower_mark_eV": -7.9, "upper_mark_eV": -0.8}}, "states_at_the_fermi_level_per_eV_per_atom": 0.24, "mean_states_per_eV_per_atom_in_ranges_from_the_fermi_level": {"−1.5 to 0 eV": 0.39, "−0.3 to 0 eV": 0.28, "0 to 0.3 eV": 0.25, "0 to 1.5 eV": 0.3}, "shares_at_the_fermi_level_percent": {"Ge 4p": 37, "Sc 3d": 36, "Ge 4s": 5, "Zn 3d": 1, "the rest": 21}, "states_at_the_fermi_level_per_eV_per_atom_of_its_element": {"Sc 3d": 0.44, "Zn 3d": 0.005, "Ge 4s": 0.029, "Ge 4p": 0.23}}, "ground_state": {"method": "r²SCAN", "program": "our DFT code", "energy_above_hull_meV_per_atom": 29, "magnetic_order": "none"}, "notes_on_the_results": {"notes": ["Within 1.5 eV of the Fermi level the density of states, per eV and atom and averaged over about 0.1 eV, is highest (0.55) at the lower end of that range. Within 1.5 eV of the Fermi level it is lowest (0.17) at +0.50 eV."]}, "run_times": {"this_property": ["Our DFT code, r²SCAN single point with density of states (10 atoms, 9×9×9 k-mesh, 17×17×17 k-mesh for the density of states): 44 s on 16 vCPUs (AMD EPYC)."]}}